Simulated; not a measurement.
{"series": "the step the O vacancy + H₂ → 2 H on its cations, at the O vacancy of amorphous Al₂O₃ in a stack of Al₂O₃ on Si(001), by its depth at interface 1, the upper (001) face of Si under Al₂O₃", "what_changes": "its depth, and with it the local bonds and strain, which differ from site to site", "about": "These values are gathered from the members' own records, and the series may have further members that aren't given here. A pair of members is compared in the methods that have both. The methods disagree on it if two put it in opposite orders, each by more than any stated margin, and it's otherwise too close to tell if one is within that margin. Signs are counted likewise. A percentage is null where the mean size is within the margin. Agreement between methods doesn't show that they're right.", "quantities": [{"quantity": "the barrier from the start, in eV", "methods_and_checks": ["Plane-wave PAW DFT, with waves that fade out about a cutoff of 510 eV and end at 561, the one k-point (¼, ¼, ¼) and 0.01 eV of Gaussian smearing. A learned potential proposed each route, and r²SCAN and HSE06 each relaxed its ends and its elastic band, unless a member's note says otherwise. The other hybrids are single points on HSE06's path, and the other functionals on r²SCAN's. Each member has its own lowest route, so the partner atoms can differ, as well as what the series changes. A route has a start and an end. Each is this route's own local minimum, with the reactants or the products side by side, and their lowest form can lie well under it. A site alone was relaxed once from the clean stack's structure, with no search for lower forms. Against 10 measured activation energies of H₂'s reaction with dangling bonds and of the H's loss, with zero-point terms, HSE06 was 0.35 eV off on average (16% of their size). That missed our marks, but beat predicting no change between like cases. The others' mean misses were: HISS 0.36 eV (17%), r²SCAN 0.39 eV (18%). At the Si and Ge of a channel, its barriers counted from H₂ in the gas were on average 0.33 eV too low (21%), and its energies to free an H atom 0.48 eV too high (18%). Some of the measured barriers count from H₂ dissolved in the oxide, which could move that first error by 0.1 eV (6%) either way. Those are all in Si, SiGe, SiC or SiO₂, and no other material's, passivant's or step's energy was checked. On Al₂O₃ on Si(001): The disorder of so small a cell leaves a built-in field of about 0.7 V/nm in the film, in HSE06, which shifts its levels with depth."], "members": [{"member": "at a depth of 1.4 Å (O112, which was bonded to two Al and one Si)", "note": "In HSE06 and r²SCAN an atom over 5 Å away moves by over 0.4 Å between the ends, so the energies may include a change in the stack itself. The two paths differ in whether O113–Al202, Al137–O216, O138–Al244, O183–Al199, O201–Al250, Al161–O183, Al168–O196 and O171–Al187 change, so some of the functionals' spread may come from that.", "HSE06": 0.74, "HISS": 0.7, "r²SCAN": 0.47, "r²SCAN+rVV10": 0.49, "RPBE": 0.6}, {"member": "at a depth of 2.8 Å (O213, which was bonded to three Al)", "note": "The two paths differ in whether Al168–O186 changes, so some of the functionals' spread may come from that.", "HSE06": 0.78, "HISS": 0.82, "r²SCAN": 0.7, "r²SCAN+rVV10": 0.71, "RPBE": 0.81}, {"member": "at a depth of 6.7 Å (O243, which was bonded to three Al)", "note": "In r²SCAN another route's start, with the reactants placed otherwise, lies 0.64 eV under this one's, so the barrier from there is that much higher.", "HSE06": 0.21, "HISS": 0.28, "r²SCAN": 0.13, "r²SCAN+rVV10": 0.14, "RPBE": 0.16}], "agreement": {"margin": 0.05, "all methods": {"on_each_member's_sign": {"agree": 3, "disagree": 0}, "on_each_pair's_order": {"agree": 2, "disagree": 0, "too_close_to_tell": 1}}, "HISS against HSE06": {"on_each_member's_sign": {"agree": 3, "disagree": 0}, "on_each_pair's_order": {"agree": 2, "disagree": 0, "too_close_to_tell": 1}, "mean_difference": 0.0233, "mean_absolute_difference_as_percent_of_the_mean_size": 8.7, "mean_absolute_difference_in_changes_between_members_as_percent_of_their_mean_size": 19.3}, "r²SCAN against HSE06": {"on_each_member's_sign": {"agree": 3, "disagree": 0}, "on_each_pair's_order": {"agree": 2, "disagree": 0, "too_close_to_tell": 1}, "mean_difference": -0.143, "mean_absolute_difference_as_percent_of_the_mean_size": 24.9, "mean_absolute_difference_in_changes_between_members_as_percent_of_their_mean_size": 33.3}, "r²SCAN+rVV10 against HSE06": {"on_each_member's_sign": {"agree": 3, "disagree": 0}, "on_each_pair's_order": {"agree": 2, "disagree": 0, "too_close_to_tell": 1}, "mean_difference": -0.13, "mean_absolute_difference_as_percent_of_the_mean_size": 22.5, "mean_absolute_difference_in_changes_between_members_as_percent_of_their_mean_size": 31.6}, "RPBE against HSE06": {"on_each_member's_sign": {"agree": 3, "disagree": 0}, "on_each_pair's_order": {"agree": 2, "disagree": 0, "too_close_to_tell": 1}, "mean_difference": -0.0533, "mean_absolute_difference_as_percent_of_the_mean_size": 12.7, "mean_absolute_difference_in_changes_between_members_as_percent_of_their_mean_size": 29.8}}}, {"quantity": "the reverse barrier, in eV", "methods_and_checks": ["Plane-wave PAW DFT, with waves that fade out about a cutoff of 510 eV and end at 561, the one k-point (¼, ¼, ¼) and 0.01 eV of Gaussian smearing. A learned potential proposed each route, and r²SCAN and HSE06 each relaxed its ends and its elastic band, unless a member's note says otherwise. The other hybrids are single points on HSE06's path, and the other functionals on r²SCAN's. Each member has its own lowest route, so the partner atoms can differ, as well as what the series changes. A route has a start and an end. Each is this route's own local minimum, with the reactants or the products side by side, and their lowest form can lie well under it. A site alone was relaxed once from the clean stack's structure, with no search for lower forms. Against 10 measured activation energies of H₂'s reaction with dangling bonds and of the H's loss, with zero-point terms, HSE06 was 0.35 eV off on average (16% of their size). That missed our marks, but beat predicting no change between like cases. The others' mean misses were: HISS 0.36 eV (17%), r²SCAN 0.39 eV (18%). At the Si and Ge of a channel, its barriers counted from H₂ in the gas were on average 0.33 eV too low (21%), and its energies to free an H atom 0.48 eV too high (18%). Some of the measured barriers count from H₂ dissolved in the oxide, which could move that first error by 0.1 eV (6%) either way. Those are all in Si, SiGe, SiC or SiO₂, and no other material's, passivant's or step's energy was checked. On Al₂O₃ on Si(001): The disorder of so small a cell leaves a built-in field of about 0.7 V/nm in the film, in HSE06, which shifts its levels with depth."], "members": [{"member": "at a depth of 1.4 Å (O112, which was bonded to two Al and one Si)", "note": "In HSE06 and r²SCAN an atom over 5 Å away moves by over 0.4 Å between the ends, so the energies may include a change in the stack itself. The two paths differ in whether O113–Al202, Al137–O216, O138–Al244, O183–Al199, O201–Al250, Al161–O183, Al168–O196 and O171–Al187 change, so some of the functionals' spread may come from that.", "HSE06": 2.26, "HISS": 2.44, "r²SCAN": 2.23, "r²SCAN+rVV10": 2.18, "RPBE": 2.04}, {"member": "at a depth of 2.8 Å (O213, which was bonded to three Al)", "note": "The two paths differ in whether Al168–O186 changes, so some of the functionals' spread may come from that.", "HSE06": 1.87, "HISS": 2.09, "r²SCAN": 1.88, "r²SCAN+rVV10": 1.85, "RPBE": 1.75}, {"member": "at a depth of 6.7 Å (O243, which was bonded to three Al)", "note": "In r²SCAN another route's start, with the reactants placed otherwise, lies 0.64 eV under this one's, so the barrier from there is that much higher.", "HSE06": 1.96, "HISS": 2.16, "r²SCAN": 2.0, "r²SCAN+rVV10": 2.0, "RPBE": 1.84}], "agreement": {"margin": 0.05, "all methods": {"on_each_member's_sign": {"agree": 3, "disagree": 0}, "on_each_pair's_order": {"agree": 3, "disagree": 0}}, "HISS against HSE06": {"on_each_member's_sign": {"agree": 3, "disagree": 0}, "on_each_pair's_order": {"agree": 3, "disagree": 0}, "mean_difference": 0.2, "mean_absolute_difference_as_percent_of_the_mean_size": 9.9, "mean_absolute_difference_in_changes_between_members_as_percent_of_their_mean_size": 10.3}, "r²SCAN against HSE06": {"on_each_member's_sign": {"agree": 3, "disagree": 0}, "on_each_pair's_order": {"agree": 3, "disagree": 0}, "mean_difference": 0.00667, "mean_absolute_difference_as_percent_of_the_mean_size": 1.3, "mean_absolute_difference_in_changes_between_members_as_percent_of_their_mean_size": 17.9}, "r²SCAN+rVV10 against HSE06": {"on_each_member's_sign": {"agree": 3, "disagree": 0}, "on_each_pair's_order": {"agree": 3, "disagree": 0}, "mean_difference": -0.02, "mean_absolute_difference_as_percent_of_the_mean_size": 2.3, "mean_absolute_difference_in_changes_between_members_as_percent_of_their_mean_size": 30.8}, "RPBE against HSE06": {"on_each_member's_sign": {"agree": 3, "disagree": 0}, "on_each_pair's_order": {"agree": 3, "disagree": 0}, "mean_difference": -0.153, "mean_absolute_difference_as_percent_of_the_mean_size": 7.6, "mean_absolute_difference_in_changes_between_members_as_percent_of_their_mean_size": 25.6}}}, {"quantity": "the reaction energy, in eV", "methods_and_checks": ["Plane-wave PAW DFT, with waves that fade out about a cutoff of 510 eV and end at 561, the one k-point (¼, ¼, ¼) and 0.01 eV of Gaussian smearing. A learned potential proposed each route, and r²SCAN and HSE06 each relaxed its ends and its elastic band, unless a member's note says otherwise. The other hybrids are single points on HSE06's path, and the other functionals on r²SCAN's. Each member has its own lowest route, so the partner atoms can differ, as well as what the series changes. A route has a start and an end. Each is this route's own local minimum, with the reactants or the products side by side, and their lowest form can lie well under it. A site alone was relaxed once from the clean stack's structure, with no search for lower forms. Against 10 measured activation energies of H₂'s reaction with dangling bonds and of the H's loss, with zero-point terms, HSE06 was 0.35 eV off on average (16% of their size). That missed our marks, but beat predicting no change between like cases. The others' mean misses were: HISS 0.36 eV (17%), r²SCAN 0.39 eV (18%). At the Si and Ge of a channel, its barriers counted from H₂ in the gas were on average 0.33 eV too low (21%), and its energies to free an H atom 0.48 eV too high (18%). Some of the measured barriers count from H₂ dissolved in the oxide, which could move that first error by 0.1 eV (6%) either way. Those are all in Si, SiGe, SiC or SiO₂, and no other material's, passivant's or step's energy was checked. On Al₂O₃ on Si(001): The disorder of so small a cell leaves a built-in field of about 0.7 V/nm in the film, in HSE06, which shifts its levels with depth."], "members": [{"member": "at a depth of 1.4 Å (O112, which was bonded to two Al and one Si)", "note": "In HSE06 and r²SCAN an atom over 5 Å away moves by over 0.4 Å between the ends, so the energies may include a change in the stack itself. The two paths differ in whether O113–Al202, Al137–O216, O138–Al244, O183–Al199, O201–Al250, Al161–O183, Al168–O196 and O171–Al187 change, so some of the functionals' spread may come from that.", "HSE06": -1.52, "HISS": -1.75, "r²SCAN": -1.76, "r²SCAN+rVV10": -1.69, "RPBE": -1.44}, {"member": "at a depth of 2.8 Å (O213, which was bonded to three Al)", "note": "The two paths differ in whether Al168–O186 changes, so some of the functionals' spread may come from that.", "HSE06": -1.1, "HISS": -1.27, "r²SCAN": -1.17, "r²SCAN+rVV10": -1.14, "RPBE": -0.94}, {"member": "at a depth of 6.7 Å (O243, which was bonded to three Al)", "note": "In r²SCAN another route's start, with the reactants placed otherwise, lies 0.64 eV under this one's, so the barrier from there is that much higher.", "HSE06": -1.75, "HISS": -1.87, "r²SCAN": -1.87, "r²SCAN+rVV10": -1.86, "RPBE": -1.68}], "agreement": {"margin": 0.05, "all methods": {"on_each_member's_sign": {"agree": 3, "disagree": 0}, "on_each_pair's_order": {"agree": 3, "disagree": 0}}, "HISS against HSE06": {"on_each_member's_sign": {"agree": 3, "disagree": 0}, "on_each_pair's_order": {"agree": 3, "disagree": 0}, "mean_difference": -0.173, "mean_absolute_difference_as_percent_of_the_mean_size": 11.9, "mean_absolute_difference_in_changes_between_members_as_percent_of_their_mean_size": 16.9}, "r²SCAN against HSE06": {"on_each_member's_sign": {"agree": 3, "disagree": 0}, "on_each_pair's_order": {"agree": 3, "disagree": 0}, "mean_difference": -0.143, "mean_absolute_difference_as_percent_of_the_mean_size": 9.8, "mean_absolute_difference_in_changes_between_members_as_percent_of_their_mean_size": 26.2}, "r²SCAN+rVV10 against HSE06": {"on_each_member's_sign": {"agree": 3, "disagree": 0}, "on_each_pair's_order": {"agree": 3, "disagree": 0}, "mean_difference": -0.107, "mean_absolute_difference_as_percent_of_the_mean_size": 7.3, "mean_absolute_difference_in_changes_between_members_as_percent_of_their_mean_size": 20.0}, "RPBE against HSE06": {"on_each_member's_sign": {"agree": 3, "disagree": 0}, "on_each_pair's_order": {"agree": 3, "disagree": 0}, "mean_difference": 0.103, "mean_absolute_difference_as_percent_of_the_mean_size": 7.1, "mean_absolute_difference_in_changes_between_members_as_percent_of_their_mean_size": 13.8}}}]}